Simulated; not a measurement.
{"formula": "MgCdS2", "space_group": "Pna2_1", "property": "band gap under pressure", "method": {"name": "r²SCAN, from cells of slightly less and more volume with the shape and atoms relaxed, at 0 K", "program": "dft", "known_error": "In our tests of r²SCAN on nine mostly stiff crystals without moments, the gap's dE/d ln V was on average 1.0 eV from the measured one and its dE/dP 7 meV per GPa, though a soft crystal's error per GPa can be many times that."}, "notes": ["The remaining notes are on the crystal's structure and ground state.", "The gap in r²SCAN is typically 20 to 30% too narrow, by our tests."], "structure": {"cell": {"a": 7.085, "b": 8.175, "c": 6.623}, "sites": [["Mg", "4a", 0.0823, 0.1255, 0], ["Cd", "4a", 0.0853, 0.6244, 0.0002], ["S", "4a", 0.0766, 0.1184, 0.37], ["S", "4a", 0.0893, 0.6317, 0.3858]], "relaxed_in": "r²SCAN", "starting_structure": "a calculated one from the Alexandria database"}, "values": {"gap_slope_with_pressure_meV_per_GPa": 63.8, "gap_slope_with_log_volume_eV": -3.83, "least_direct_gap_slope_with_log_volume_eV": -3.83, "hydrostatic_bulk_modulus_GPa": 60.0}, "ground_state": {"method": "r²SCAN", "program": "dft", "energy_above_hull_meV_per_atom": 11, "band_gap_eV": 2.81, "magnetic_order": "none"}, "notes_on_the_results": {"notes": ["With 2% less and more volume (steps of 0.02 in ln V), and the shape and atoms relaxed, the pressure changes by +1.25 and −1.15 GPa, which is a bulk modulus of 60.0 GPa. Each 1% of volume changes a by 0.33%, b by 0.34% and c by 0.32%.", "The r²SCAN gap changes by +77 meV when squeezed and by −76 meV when stretched, so dE/d ln V is −3.83 eV and dE/dP is 63.8 meV per GPa.", "The gap stays direct, so the least direct gap has nearly the same slope."]}, "run_times": {"this_property": ["r²SCAN relaxation in a fixed cell, 6 runs (16 atoms, 96 k-points): from 14 s (2 steps) to 24 s (4 steps) on 16 vCPUs (AMD EPYC), summing to 1.9 min.", "r²SCAN single point with band energies (16 atoms, 36 k-points, bands at 30 k-points): 15 s on 4 vCPUs (AMD EPYC).", "r²SCAN single point with band energies, 2 runs (16 atoms, 36 k-points, bands at 30 k-points): 9 to 10 s each on 16 vCPUs (AMD EPYC).", "Together these used 37 vCPU-minutes."]}}